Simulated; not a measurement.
{"formula": "C", "space_group": "Immm", "property": "effective masses", "method": {"name": "r²SCAN+rVV10 without spin–orbit coupling or phonons, as the bare bands' conductivity masses, averaged over each edge's carriers at 300 K", "program": "The DFT code and BoltzTraP2 26.3.1", "known_error": "In our tests against HSE06 with spin–orbit coupling, r²SCAN's mean masses were 8% off for the electrons of 12 semiconductors and 13% off for the holes of nine, which were mostly too light."}, "notes": ["The layers lie in the ab plane.", "A carrier's mass is the harmonic mean over directions.", "The distance to the next band is the least at one k-point, among the states within 0.1 eV of the edge.", "Coordinates of k are in the reciprocal axes of the conventional cell.", "The remaining notes are on the crystal's structure and ground state.", "The measured crystal that matches it was made under high pressure, and may be only metastable at normal pressure.", "A real form can lie above another if it is made at high pressure or temperature. DFT can also misrank two forms, as r²SCAN puts rutile above anatase, and hcp Co above bcc."], "caution": "The crystal's structure or ground state is in some doubt; see the notes after the results.", "structure": {"cell": {"a": 9.003, "b": 9.104, "c": 15.003}, "sites": [["C", "8l", 0, 0.0871, 0.053], ["C", "8m", 0.4229, 0, 0.2719], ["C", "8n", 0.4119, 0.412, 0], ["C", "16o", 0.0802, 0.2477, 0.1704], ["C", "16o", 0.1302, 0.1648, 0.0961], ["C", "16o", 0.1574, 0.3723, 0.1985], ["C", "16o", 0.166, 0.1597, 0.4222], ["C", "16o", 0.2133, 0.0807, 0.3491], ["C", "16o", 0.2477, 0.2855, 0.451]], "relaxed_in": "r²SCAN+rVV10", "starting_structure": "a measured one from the Crystallography Open Database"}, "values": {"electron_mass_mₑ": 1.0, "electron_masses_by_direction_mₑ": {"along b": 0.49, "along a": 1.5, "along c": 3.6}, "electron_mass_within_layers_mₑ": 0.73, "electron_density_of_states_mass_mₑ": 1.8, "effective_density_of_conduction_states_at_300_K_per_cm3": 5.8e+19, "conduction_bottom_at": "near k = (0.45, 0, 0)", "distance_to_the_next_conduction_band_eV": 0.42, "hole_mass_mₑ": 0.93, "hole_masses_by_direction_mₑ": {"along a": 0.81, "along b": 0.82, "along c": 1.3}, "hole_mass_within_layers_mₑ": 0.82, "hole_density_of_states_mass_mₑ": 1.0, "effective_density_of_valence_states_at_300_K_per_cm3": 2.6e+19, "valence_top_at": "zone-boundary point k = (0, 0, 1)", "distance_to_the_next_valence_band_eV": 0.02}, "measured": ["Measured on C (diamond, Fd-3m): electron mass 0.386 m_e (single crystal, conductivity, time-resolved cyclotron resonance).", "Measured on C (bilayer graphene): electron mass 0.035 m_e (in the basal plane, cyclotron effective mass, gated bilayer on oxidised silicon, carrier density 1.5e11 to 5e12 per cm2, Shubnikov-de Haas temperature dependence).", "Measured on C (diamond, Fd-3m): hole mass 1.1 m_e (300 K).", "Measured on C (diamond, Fd-3m): hole mass 1.1 m_e (single crystal, effective mass from Hall data, natural p-type, Hall measurements).", "Measured on C (diamond, Fd-3m): hole mass 0.75 m_e (300 K, density-of-states).", "Measured on C (diamond, Fd-3m): hole mass 0.75 m_e (298 K)."], "ground_state": {"method": "r²SCAN+rVV10", "program": "dft", "energy_above_hull_meV_per_atom": 426, "magnetic_order": "none"}, "notes_on_the_results": {"notes": ["The remaining notes are on the crystal's structure and ground state.", "Another structure of this formula, a measured one (COD 1200018) in space group R-3m, lies 426 meV per atom below the crystal.", "At its size, the gap in r²SCAN+rVV10 is typically 20 to 40% too narrow, by our tests, and can be under half the real one."]}, "run_times": {"this_property": ["r²SCAN+rVV10 single point with band energies, 5 runs (60 atoms, 36 k-points): from 14 s (bands at 22 k-points) to 1.8 min (bands at 320 k-points) on 16 vCPUs (AMD EPYC), summing to 4.7 min.", "BoltzTraP2, band interpolation and Boltzmann transport (60 atoms, 5 bands, 377 irreducible k-points): 3 s on 4 vCPUs (AMD EPYC).", "Together these used 76 vCPU-minutes."]}}